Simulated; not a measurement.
{"formula": "LaIr2Si", "space_group": "Cmcm", "property": "Mössbauer parameters", "of": {"nucleus": "193Ir"}, "method": {"name": "r²SCAN", "program": "dft", "known_error": "These runs use's own PAW data, which differ from the ground state's."}, "notes": ["Spin–orbit coupling is left out, which can move the gradients at and beside Ir. In our tests it moved some heavy elements' by next to nothing, and Bi's in Bi₂Se₃ by over half.", "Where the asymmetry is near 1, the signs and Vzz's axis say little."], "structure": {"cell": {"a": 4.16, "b": 17.747, "c": 4.115}, "sites": [["La", "4c", 0, 0.0991, 0.25], ["Ir", "4c", 0, 0.4553, 0.25], ["Ir", "4c", 0, 0.7508, 0.25], ["Si", "4c", 0, 0.3207, 0.25]], "relaxed_in": "r²SCAN", "starting_structure": "a calculated one from the Open Quantum Materials Database"}, "values": {"sites": {"Ir1": {"isomer_shift_mm_per_s": 1.97, "quadrupole_splitting_mm_per_s": 4.45, "Vzz_1e21_V_per_m2": 25.0, "asymmetry": 1.0}, "Ir2": {"isomer_shift_mm_per_s": 0.04, "quadrupole_splitting_mm_per_s": 1.89, "Vzz_1e21_V_per_m2": 12.2, "asymmetry": 0.1, "Vzz_axis": "along b"}}, "mean_isomer_shift_mm_per_s": 1.0}, "ground_state": {"method": "r²SCAN", "program": "dft", "energy_above_hull_meV_per_atom": 0, "magnetic_order": "none"}, "notes_on_the_results": {"notes": ["The parameters are for atoms at rest. Velocities are for the γ ray of 73 keV. The splitting has the sign of eQVzz, for the ground level's tabulated quadrupole moment Q of +751 mb (Stone, IAEA, INDC(NDS)-0833, 2021). A site's number counts its element's sites in the structure's order.", "At Ir1 the asymmetry is so near 1 that the quadrupole splitting and Vzz have no sign.", "By Löwdin's projections in the DFT code, Ir1's d orbitals hold 8.11 electrons, and dxy + dx²−y² − (dxz + dyz)/2 − dz² is −0.23, with z along the axis of Vzz; Ir2's d orbitals hold 8.09 electrons, and dxy + dx²−y² − (dxz + dyz)/2 − dz² is −0.20, with z along the axis of Vzz. These counts move charge from anions to cations, so they compare only between sites with like neighbours, and to about 0.03 electron. A positive imbalance makes Vzz more positive, but uneven p orbitals, which aren't counted, often outweigh it.", "The isomer shift is against Ir metal, from the density at the nucleus by a straight line that is fitted to the measured shifts of 7 sites. So few sites make the known error itself unsure, and five of them are complex ions, which we calculated in salts of our own choice."]}, "run_times": {"this_property": ["r²SCAN single point with electric field gradients (8 atoms, 2,720 k-points): 3.7 min on 4 vCPUs (Intel Xeon).", "r²SCAN single point with electric field gradients on a coarser k-mesh as a check (8 atoms, 1,200 k-points): 44 s on 4 vCPUs (Intel Xeon).", "r²SCAN single point (8 atoms, 576 k-points): 32 s on 4 vCPUs (AMD EPYC).", "Together these used 20 vCPU-minutes."]}}